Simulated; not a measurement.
{"material": "amorphous Ge₅₉Ta₃₁Zr₅Te₅ oxide", "nominal_atomic_percent": {"Ge": 18.7, "O": 68.3, "Ta": 9.83, "Te": 1.58, "Zr": 1.58}, "how_its_cells_were_made": "The learned potential PET-MAD-S 1.6 cooled 6 melts of about 102 atoms (starting temperature 3800 to 4300 K) at 83 to 95 K/ps, with its pressure corrected to DFT's, to 45% of their starting temperature, and then to 300 K in a few ps. VASP, in r²SCAN+rVV10 without spin, then relaxed each glass's atoms and volume at 0 K. Springs kept the hot anions from pairing. So fast a quench leaves more disorder than a real glass has, and the composition may really crystallise or unmix.", "cell": "Number 2 of 6. One cell's values scatter about the glass's.", "atoms_in_the_cell": {"Ge": 19, "O": 69, "Ta": 10, "Te": 2, "Zr": 1}, "structure": {"method": "A learned potential's quench, last relaxed in r²SCAN+rVV10 by our DFT code.", "cubic_cell_side_angstrom": 11.312, "positions_angstrom": {"Ge": [[8.76, 2.38, 6.25], [7.97, 3.71, 8.85], [11.2, 10.99, 10.71], [6.39, 1.2, 10.05], [6.0, 7.69, 6.43], [9.67, 8.44, 0.68], [7.96, 6.43, 4.51], [6.71, 3.21, 1.04], [1.58, 0.82, 4.64], [2.06, 9.67, 6.86], [5.98, 0.96, 5.78], [3.85, 8.53, 4.43], [3.88, 0.53, 8.29], [1.97, 6.96, 8.7], [3.83, 2.76, 5.92], [6.17, 9.68, 3.25], [5.28, 1.11, 2.6], [6.91, 6.8, 9.28], [10.12, 2.13, 3.52]], "O": [[5.56, 2.66, 5.73], [10.92, 7.81, 1.67], [10.33, 9.37, 10.57], [0.02, 0.23, 9.09], [4.29, 9.63, 2.98], [2.9, 9.7, 5.32], [4.89, 0.12, 6.82], [2.02, 8.76, 2.27], [9.42, 5.53, 4.93], [7.48, 10.34, 4.24], [10.62, 3.03, 2.11], [0.37, 9.47, 7.45], [9.25, 0.77, 2.89], [8.49, 8.08, 4.27], [3.61, 4.46, 5.6], [2.93, 10.35, 8.21], [5.98, 7.24, 10.77], [1.26, 0.09, 6.23], [0.6, 2.22, 10.81], [5.64, 8.46, 4.55], [3.37, 2.21, 7.52], [1.31, 10.77, 0.39], [8.41, 3.84, 7.16], [8.5, 7.47, 9.16], [2.39, 5.47, 7.82], [6.51, 11.24, 2.0], [1.01, 5.55, 2.56], [2.98, 1.89, 4.67], [1.05, 5.59, 5.4], [3.87, 0.69, 1.69], [5.75, 7.3, 8.12], [6.71, 8.5, 2.06], [2.74, 7.15, 4.14], [5.9, 2.74, 2.56], [5.71, 2.34, 11.22], [0.08, 7.85, 4.49], [8.5, 7.18, 0.54], [5.18, 0.17, 9.44], [9.26, 10.1, 7.8], [0.61, 7.54, 9.57], [2.08, 7.8, 7.08], [2.39, 6.42, 0.53], [0.24, 1.91, 4.46], [7.09, 2.2, 8.8], [7.67, 0.97, 6.18], [3.45, 7.29, 9.56], [10.14, 1.73, 7.08], [1.73, 11.2, 3.18], [8.98, 9.83, 1.47], [2.5, 4.12, 10.34], [4.28, 7.33, 6.04], [6.9, 6.28, 5.87], [10.84, 6.28, 7.64], [9.65, 8.03, 6.44], [4.84, 6.66, 1.57], [7.02, 9.12, 6.67], [6.85, 4.87, 0.72], [7.58, 0.21, 10.84], [9.3, 3.5, 10.0], [0.02, 4.63, 0.2], [10.01, 10.74, 5.44], [8.99, 2.91, 4.61], [7.31, 5.87, 3.03], [5.33, 0.41, 4.21], [3.73, 9.26, 0.38], [2.85, 1.3, 9.71], [10.1, 0.79, 0.27], [8.3, 2.41, 1.0], [6.97, 5.05, 9.27]], "Ta": [[8.55, 9.5, 5.59], [4.01, 7.48, 0.03], [8.38, 0.25, 1.29], [10.3, 2.94, 0.22], [2.69, 10.45, 1.67], [2.78, 6.05, 6.02], [10.73, 6.51, 5.81], [6.78, 6.72, 1.4], [10.65, 11.19, 7.23], [0.97, 7.38, 2.93]], "Te": [[1.79, 4.66, 0.96], [1.74, 2.74, 9.3]], "Zr": [[10.23, 8.14, 8.49]]}}, "density": {"method": "The volume that VASP's r²SCAN+rVV10 gave after the learned potential's quench.", "known_error": "It was 4% from the measured density (root mean square) in 45 oxide glasses and dense films.", "g_per_cm3": 5.32}, "thermal_conductivity": {"method": "Calculated by the harmonic theory of Allen and Feldman, in r²SCAN+rVV10 without spin, by our plane-wave PAW DFT code. That relaxed the cell's atoms again at its volume, to 0.003 eV/Å, and found its force constants by perturbation theory, at 500 eV and Γ. They were interpolated to 4×4×4 wavevectors, with the long-ranged forces of the Born charges. A mode's diffusivity sums its couplings to the others by the heat flux, and we gave that sum's delta function a Gaussian's standard deviation of 1.1 meV, which is four spacings of the lower half of the modes. The modes have Bose–Einstein statistics, and the structure is frozen at every temperature. Anharmonicity, the long free paths of sound waves, any electrons' heat and a film's interfaces are left out.", "known_error": "It usually reads low, and it failed its check on films. For about 55 bulk oxide glasses at room temperature, it gave a median 0.8 of the measured value, and 0.65 to 1.1 for eight in ten. About a quarter of those were measured as diffusivities, which we multiplied by our own heat capacities. For 19 oxide and nitride films the median was 0.8 too, but that range was 0.5 to 1.6, and it predicted the changes between one laboratory's films no better than assuming none. In–Zn and In–Ga–Zn oxides read 0.45 to 0.75, and no oxide of Hf or Zr could be checked. Other temperatures are nearly unchecked, and the cold values can be much lower still, as Si₃N₄'s was at 100 K.", "cautions": ["Some of these results are doubtful; see the notes after them."], "at_300_k_w_per_m_k": 0.601, "along_x_y_and_z_at_300_k_w_per_m_k": [0.643, 0.512, 0.649], "by_temperature_w_per_m_k": {"100 K": 0.344, "150 K": 0.447, "200 K": 0.515, "250 K": 0.565, "300 K": 0.601, "400 K": 0.651, "500 K": 0.68, "600 K": 0.699}, "notes_on_the_results": {"cautions": ["In this cell, some interpolated modes away from Γ are imaginary, and are left out."]}}, "dielectric_response": {"method": "Perturbation theory in r²SCAN+rVV10 by our DFT code, on a shifted 2×2×2 mesh, with the ions' part from the harmonic modes at Γ. One soft mode can dominate that part in a cell.", "known_error": "These weren't themselves checked against measurements. In 356 oxide cells both constants were a median 2% above those of a method in VASP, whose static constant erred by about 25% against measured oxides. That one was 1.6 to 1.8 times too high for five of nine films with much La or Zr, and only 0.4 to 0.6 of the four highest measured constants, those of Nb₂O₅, SrTa₂O₆, LaLuO₃ and a bismuth borate.", "electronic_dielectric_constant": 3.41, "static_dielectric_constant": 10.8, "mean_born_charges_e": {"Ge": 3.72, "O": -2.03, "Ta": 5.67, "Te": 4.02, "Zr": 4.7}}, "run_times": ["r²SCAN+rVV10 relaxation, perturbation theory with a field and Allen–Feldman sums in our DFT code (101 atoms): 690 s on 16 vCPUs (AMD EPYC)."]}